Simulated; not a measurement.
{"title": "PF₅ breaking the Si–O back bond of (*O)₃SiF, on amorphous SiO₂ with 4.1 OH per nm², at site 1", "sort": "cleavage of a back bond", "process": "chemical etching, by neutral molecules or atoms in a vacuum, with no ions, light or solvent", "equation": "(*O)₃SiF + PF₅(g) → (*O)₂SiF₂ + *OPF₄", "notation": "A star marks an atom that is bound to the rest of the solid, a dot a dangling bond, and (g) one molecule or atom in the gas.", "surface": "amorphous SiO₂ with 4.1 OH per nm². On the reacting Si atom, F took the place of OH. The values are those of this slab's site 1 alone, and a glass's other sites can differ widely, even with the same formula.", "molecules": ["PF₅, phosphorus pentafluoride"], "series": [{"series": "A molecule breaks one of a surface atom's bonds (the proton's relay: none; the surface: amorphous SiO₂ with 4.1 OH per nm²; the site: 1; the bond: to *O (a back bond); the atom's end groups: F; the atom's bonds to the solid: 3)", "what_changes": "the etchant", "here": "PF₅"}, {"series": "A molecule breaks one of a surface atom's bonds (the etchant: PF₅; the proton's relay: none; the atom's end groups: F; the atom's bonds to the solid: 3; the kind of bond: one to the solid)", "what_changes": "the surface and its site", "here": "amorphous SiO₂ with 4.1 OH per nm²; site 1; (*O)₃SiF; bond to *O (a back bond)"}, {"series": "A molecule breaks one of a surface atom's bonds (the etchant: PF₅; the proton's relay: none; the surface: amorphous SiO₂ with 4.1 OH per nm²; the site: 1; the atom's end groups at first: F; the kind of bond: one to the solid; the earlier steps' gas: HF)", "what_changes": "the number of earlier steps on that atom", "here": "0, (*O)₃SiF, bond to *O (a back bond)"}], "method": {"slab": "The slab was cut from a glass that the learned potential PET-MAD-S 1.6 quenched from the melt, and that r²SCAN+rVV10 relaxed to zero stress. Its lower part is held, and the cut bonds there are capped with H or OH. That potential chose which silanols to condense, and annealed the top, and r²SCAN+rVV10 then chose among several forms. For this record DFT relaxed all but the 34 held atoms of the slab's 100 (Si₂₉H₁₁O₅₉F), in a periodic cell of 12.05 by 12.04 Å at 91° (1.45 nm²) that is 25 Å high. The cell's sides and the held atoms' places were set beforehand, with our DFT code, another plane-wave PAW code.", "dft": "Plane-wave PAW DFT in VASP 6.6.1, with a cutoff of 500 eV, the Γ point alone, Gaussian smearing of 0.01 eV and a dipole correction. Each gas is one molecule in a box, at the same cutoff. The PAW datasets are VASP's F_GW_new, H_GW, O_GW_new, P_h and Si, whose projectors are applied in real space on slabs. Structures were converged on r²SCAN+rVV10's own forces, to 0.03 eV/Å unless a doubt says otherwise, by our optimiser, in which a learned potential only chooses the next point. Each energy is then a single point from a fresh start, with its total moment held at a whole number. Where a closed shell on a slab had orbitals that polarise easily, or a narrow gap, a start with opposed moments was tried too, and a triplet if that won, if the gap was narrow or, in r²SCAN+rVV10, if one atom had filled and empty levels close together. A molecule with a small gap was tried at other total moments. Other methods began from r²SCAN+rVV10's moments, and on a slab kept an open shell's total. The lowest state is given, and that search can miss a lower one. The values in HSE06-D3(BJ), rev-vdW-DF2 and RPBE are such single points on r²SCAN+rVV10's structures, and not those methods' own minima or saddles. RPBE has no dispersion term, so can put a state that dispersion binds, as it does a large adsorbed molecule, far too high. Short launches in RPBE start each run, seed its spins, and print the charges of r²SCAN+rVV10's orbitals, which they then hold still. Their energies and forces, of which VASP can warn, aren't used. HSE06's exact exchange is on VASP's coarser grid (PRECFOCK = Fast), which by an estimate puts about 1% of such cases off by 0.02 to 0.05 eV, or over 10% of a small value.", "search": "Paths were searched with the potential PET-MAD (PET-MAD-S 1.6, learned from r²SCAN without spin), with D3(BJ) added. From 3 choices of reacting atoms it relaxed 179 poses with the bonds half made, tried to climb from 26 of them to saddles, and drove the bonds from 16 other starts, and found 34 paths, repeats included. 5 of the lowest paths were then tried in DFT. The record gives one that runs downhill from the gas if there is one, and otherwise the lowest, preferring those without side reactions. Each saddle has a negative curvature in DFT, and was followed down on both sides. A lower path, or another reaction altogether, may exist. Any barrier between the gas and the path's start wasn't searched for in DFT. Beside those counts, a second search from 40 new starts, with another learned potential, offered DFT one further path. The path that is given came from it. The lowest product was also sought by a second search, from new starts.", "clusters": "A value “on a cluster” is the slab's in HSE06-D3(BJ), plus the named method's less HSE06-D3(BJ)'s on H5F6O3PSi2, which is cut from each structure around the reacting atoms, with H on its 5 cut bonds. A gas is its own cluster. Those runs are PySCF's, all-electron and scalar-relativistic (X2C), with density fitting and no counterpoise correction. The functionals are in x2c-TZVPPall with added diffuse functions, and the VV10 and rVV10 terms are evaluated on densities that were converged without them. Whatever the cluster leaves out, such as most of a molecule's binding by dispersion, stays the hybrid's. As a test of the cut, the change from r²SCAN+rVV10 to HSE06-D3(BJ) in the barrier differs by 0.04 eV between cluster and slab, or 3% of that value. In six steps of deposition, ωB97M-V's values on a cluster lay a mean 0.07 eV (6%) from its values on the whole slab in our DFT code, mostly binding more, and 0.19 eV (25%) for one adsorption.", "zero_point_terms": "They are harmonic, from the vibrations of 12 atoms at and around the reacting bonds, with all the others held. DFT's are from central differences of 0.03 Å, which soften the turning of an X–H, so that a free H₂'s or HF's reads up to about 200i cm⁻¹. "}, "known_errors": ["Where 17 saddles from the same search were set against experiments, mostly for small molecules on silicon and metals, r²SCAN+rVV10's energy from the gas was off by 0.38 eV on average (70% of their mean size), and too low in 16. Against seven measured activation energies of eliminations from silanes, halodisilanes and germanes in the gas, r²SCAN+rVV10 with zero-point terms was off by 0.18 eV on average (8%), and missed our mark on the changes between like reactions (0.28 eV off, or about 100% of their mean size). On those molecules ωB97M-V (7%) and CCSD(T) (5%) met our marks. The highest step of one atom's removal didn't predict the measured activation energies of eight whole etches of Si and SiO₂, and missed our mark. Three of those, all by halogens or their atoms, had a stage for which no path to a stable product was found, and the other five were off by 0.8 eV on average (about 80%). These checks, and any counts of repeated searches, are from calculations in our DFT code, another code. The quickest 26 of 28 steps that were searched afresh in both codes had the same sort of outcome, though in one a search found only a part of the path. Their r²SCAN+rVV10 barriers and other energies differed by a mean 0.018 eV (under 2%), and by at most 0.05 eV but for two reaction energies (0.13 and 0.28 eV), whose searches probably found different products. The other 2 weren't compared.", "In a random 44 steps with a whole barrier, a harder search from another seed moved that by a mean 0.04 eV (3%), and lowered no highest saddle by over 0.05 eV, but in two it found only a barrier 0.3 or 0.5 eV (5 or 48%) higher. Of eight with a partial or stray path, it lowered one by 1.05 eV (75% of those barriers' mean). Of 11 with no barrier, it gave a saddle in one. ", "Energies are electronic ones, extrapolated to no smearing, with no zero-point, thermal or entropy terms and no spin–orbit coupling. They hold for this slab and coverage, and the slab's size wasn't varied for this case."], "doubts": ["This is one patch of 1.5 nm² of one glass, whose sites differ from each other and from other patches'. It has strained small rings, and hollows about 5 Å deep."], "reacting_bonds": {"mechanism_searched": "The reacting Si atom gains F, and the O atom from which it parts gains PF₄.", "site_and_mechanism": "directly", "bonds_to_form": ["Si74–F102", "O77–P101"], "bonds_to_break": ["F102–P101", "Si74–O77"]}, "outcome": "One saddle was found on the path.", "values": [{"quantity": "barrier", "definition": "The energy of the saddle less that of the path's start.", "eV": {"r²SCAN+rVV10": 1.21, "HSE06-D3(BJ)": 1.39, "rev-vdW-DF2": 1.22, "RPBE": 1.6, "ωB97M-V on a cluster": 1.29}, "agreement": "The slab's 3 methods with dispersion span 0.18 eV, or 15% of r²SCAN+rVV10's value.", "zero_point_term_to_add_eV": {"r²SCAN+rVV10": 0.01}}, {"quantity": "saddle's energy from the gas", "definition": "The energy of the saddle less that of the reactants apart. It's negative where the saddle lies below the gas's level.", "eV": {"r²SCAN+rVV10": 0.75, "HSE06-D3(BJ)": 0.94, "rev-vdW-DF2": 0.85, "RPBE": 1.84, "ωB97M-V on a cluster": 0.84}, "agreement": "The slab's 3 methods with dispersion agree on the sign, and span 0.19 eV, or 25% of r²SCAN+rVV10's value. RPBE, without dispersion, has the same sign as r²SCAN+rVV10.", "zero_point_term_to_add_eV": {"r²SCAN+rVV10": 0.03}}, {"quantity": "reverse barrier", "definition": "The energy of the saddle less that of the path's end.", "eV": {"r²SCAN+rVV10": 0.74, "HSE06-D3(BJ)": 0.78, "rev-vdW-DF2": 0.69, "RPBE": 0.74, "ωB97M-V on a cluster": 0.74}, "agreement": "The slab's 3 methods with dispersion span 0.09 eV, or 12% of r²SCAN+rVV10's value.", "zero_point_term_to_add_eV": {"r²SCAN+rVV10": 0.01}}, {"quantity": "largest rise", "definition": "Each method's own largest rise from one state to a later one, between the reactants and the products, among the states that it calculated. In r²SCAN+rVV10 it's from the path's start to the saddle.", "eV": {"r²SCAN+rVV10": 1.21, "HSE06-D3(BJ)": 1.39, "rev-vdW-DF2": 1.22, "RPBE": 1.84, "ωB97M-V on a cluster": 1.29}, "agreement": "The slab's 3 methods with dispersion span 0.18 eV, or 15% of r²SCAN+rVV10's value.", "zero_point_term_to_add_eV": {"r²SCAN+rVV10": 0.01}}, {"quantity": "adsorption energy", "definition": "The energy of the path's start less that of the reactants apart. It's negative where the gas binds, before it reacts. Only places near the reacting sites were searched.", "eV": {"r²SCAN+rVV10": -0.46, "HSE06-D3(BJ)": -0.45, "rev-vdW-DF2": -0.37, "RPBE": 0.24, "ωB97M-V on a cluster": -0.45}, "agreement": "The slab's 3 methods with dispersion agree on the sign, and span 0.09 eV, or 20% of r²SCAN+rVV10's value. RPBE, without dispersion, has the opposite sign to r²SCAN+rVV10.", "zero_point_term_to_add_eV": {"r²SCAN+rVV10": 0.02}}, {"quantity": "reaction energy", "definition": "The energy of the path's end less that of the reactants apart. It's negative where the step releases energy. The product is the minimum in which this path ends, and may not be the lowest.", "eV": {"r²SCAN+rVV10": 0.02, "HSE06-D3(BJ)": 0.16, "rev-vdW-DF2": 0.16, "RPBE": 1.09, "ωB97M-V on a cluster": 0.1}, "agreement": "The slab's 3 methods with dispersion agree on the sign, and span 0.14 eV.", "zero_point_term_to_add_eV": {"r²SCAN+rVV10": 0.02}}, {"quantity": "reaction energy to the lowest product found", "definition": "The same equation's energy, to the lowest product of a separate search over sites and conformers, which a learned potential proposed and DFT relaxed. No path to that product was calculated. This case's series take this value. Its route or site: directly. In it O63 is bonded to P101 and Si48; Si74 is bonded to F100, F102, O78 and O77; P101 is bonded to F104, F105, O63, F106 and F103; F102 is bonded to Si74.", "eV": {"r²SCAN+rVV10": -1.58, "HSE06-D3(BJ)": -1.54, "rev-vdW-DF2": -1.43, "RPBE": -0.63}, "agreement": "The slab's 3 methods with dispersion agree on the sign, and span 0.15 eV, or 9% of r²SCAN+rVV10's value. RPBE, without dispersion, has the same sign as r²SCAN+rVV10."}], "rate_constants": {"about": "log₁₀ of rates in s⁻¹ over one saddle at one site, by harmonic transition-state theory. Each takes its method's energies, and r²SCAN+rVV10's quantum vibrations of the atoms that the zero-point terms cover, with those under 50 cm⁻¹ raised to that. The spread is that of the methods with dispersion. It isn't the whole error, since tunnelling, other paths, anharmonic motion and the other atoms' entropy are left out. None is given where a barrier is too low for the theory, or from a molecule that the method binds by under 3kT. They haven't been checked against measurements, and aren't rates of growth or etching.", "tables": [{"of": "From the gas over the saddle. It's for a free site and an ideal gas at 1 Torr, and holds while adsorbed molecules mostly desorb again. None is given where they would mostly fill the site.", "rates": [{"celsius": 25, "log10_per_second": {"r²SCAN+rVV10": -13.9, "HSE06-D3(BJ)": -17.1, "rev-vdW-DF2": -15.5, "RPBE": -32.2, "ωB97M-V on a cluster": -15.3}, "spread_in_decades": 3.2}, {"celsius": 250, "log10_per_second": {"r²SCAN+rVV10": -8.1, "HSE06-D3(BJ)": -9.9, "rev-vdW-DF2": -9.0, "RPBE": -18.5, "ωB97M-V on a cluster": -8.9}, "spread_in_decades": 1.8}, {"celsius": 600, "log10_per_second": {"r²SCAN+rVV10": -4.8, "HSE06-D3(BJ)": -5.9, "rev-vdW-DF2": -5.4, "RPBE": -11.1, "ωB97M-V on a cluster": -5.3}, "spread_in_decades": 1.1}]}, {"of": "From the path's start over the saddle. The molecule can desorb instead, so this doesn't rank gases by how readily they react.", "rates": [{"celsius": 25, "log10_per_second": {"r²SCAN+rVV10": -9.9, "HSE06-D3(BJ)": -12.8, "rev-vdW-DF2": -10.0, "RPBE": null, "ωB97M-V on a cluster": -11.1}, "spread_in_decades": 2.9}, {"celsius": 250, "log10_per_second": {"r²SCAN+rVV10": -1.2, "HSE06-D3(BJ)": -2.9, "rev-vdW-DF2": -1.3, "RPBE": null, "ωB97M-V on a cluster": -1.9}, "spread_in_decades": 1.7}, {"celsius": 600, "log10_per_second": {"r²SCAN+rVV10": 3.4, "HSE06-D3(BJ)": 2.4, "rev-vdW-DF2": 3.4, "RPBE": null, "ωB97M-V on a cluster": 3.0}, "spread_in_decades": 1.0}]}, {"of": "Backwards from the path's end over the saddle.", "rates": [{"celsius": 25, "log10_per_second": {"r²SCAN+rVV10": -1.0, "HSE06-D3(BJ)": -1.8, "rev-vdW-DF2": -0.2, "RPBE": -1.1, "ωB97M-V on a cluster": -1.0}, "spread_in_decades": 1.6}, {"celsius": 250, "log10_per_second": {"r²SCAN+rVV10": 4.3, "HSE06-D3(BJ)": 3.8, "rev-vdW-DF2": 4.7, "RPBE": 4.2, "ωB97M-V on a cluster": 4.3}, "spread_in_decades": 0.9}, {"celsius": 600, "log10_per_second": {"r²SCAN+rVV10": 7.1, "HSE06-D3(BJ)": 6.8, "rev-vdW-DF2": 7.3, "RPBE": 7.0, "ωB97M-V on a cluster": 7.1}, "spread_in_decades": 0.5}]}]}, "states": {"about": "All of these are r²SCAN+rVV10's, unless a key names another method. An atom's number is its place in the cell, and a bonded neighbour is any atom within about 1.3 times the sum of the covalent radii, which at a saddle can be a mere contact. Energies count from the surface before the step, with any arriving gas far away. An imaginary wavenumber is from DFT's curvature along a direction that the optimiser's model gave, so its size is roughly a lower limit. A slab's gap and edges are those of the whole thin slab at its k-points, surface states and underside included, so they aren't the material's own. Where a molecule has no bound empty level, its LUMO is a state of its box. The dipole is the whole cell's, and is positive where its positive end is on top. Bader's charges are from VASP's smooth valence density, in basins that critic2 found, and in tests lay up to 0.23 e from those of our DFT code (about 6% of Si's, and 10% of H's). ", "in_order": [{"state": "the surface before the step", "is": "a minimum", "lengths_Å": {"Si74–O77": 1.6}, "bonded_neighbours_Å": {"Si74": "F100 1.58, O77 1.60, O78 1.61, O63 1.63", "O77": "Si74 1.60, Si69 1.61"}, "bader_charges_e": {"Si74": 3.26, "O77": -1.62}, "gap_eV": {"r²SCAN+rVV10": 6.22, "HSE06-D3(BJ)": 7.36}, "band_edges_from_the_vacuum_eV": {"r²SCAN+rVV10": {"highest_filled": -8.31, "lowest_empty": -2.08}, "HSE06-D3(BJ)": {"highest_filled": -9.27, "lowest_empty": -1.91}}, "dipole_e_Å": -0.64, "angles_deg": {"Si74–O77–Si69": 134}}, {"state": "the arriving gas", "is": "a molecule of PF₅", "lengths_Å": {"F102–P101": 1.54}, "bonded_neighbours_Å": {"P101": "F102 1.54, F105 1.54, F104 1.54, F106 1.58, F103 1.58", "F102": "P101 1.54"}, "bader_charges_e": {"P101": 3.9, "F102": -0.78}, "homo_lumo_gap_eV": {"r²SCAN+rVV10": 9.72, "HSE06-D3(BJ)": 10.9}}, {"state": "the path's start", "is": "a minimum", "energy_eV": -0.46, "lengths_Å": {"Si74–F102": 3.55, "O77–P101": 3.76, "F102–P101": 1.59, "Si74–O77": 1.6}, "bonded_neighbours_Å": {"Si74": "F100 1.58, O77 1.60, O78 1.61, O63 1.63", "O77": "Si74 1.60, Si69 1.61", "P101": "F106 1.54, F104 1.54, F103 1.54, F105 1.58, F102 1.59", "F102": "P101 1.59"}, "bader_charges_e": {"Si74": 3.26, "O77": -1.62, "P101": 3.89, "F102": -0.79, "sum over the atoms from the gas": -0.02}, "gap_eV": {"r²SCAN+rVV10": 6.16, "HSE06-D3(BJ)": 7.32}, "dipole_e_Å": -0.65}, {"state": "the saddle", "is": "a saddle", "energy_eV": 0.75, "lengths_Å": {"Si74–F102": 1.78, "O77–P101": 1.86, "F102–P101": 1.84, "Si74–O77": 1.79}, "angles_deg": {"P101–F102–Si74": 106, "O77–Si74–F102": 77, "F102–P101–O77": 73, "Si74–O77–P101": 104}, "bonded_neighbours_Å": {"Si74": "O63 1.63, O78 1.65, O77 1.79, F100 1.64, F102 1.78", "O77": "Si69 1.69, Si74 1.79, P101 1.86", "P101": "F105 1.54, F104 1.55, F103 1.57, F106 1.57, F102 1.84, O77 1.86", "F102": "Si74 1.78, P101 1.84"}, "bader_charges_e": {"Si74": 3.27, "O77": -1.58, "P101": 3.84, "F102": -0.81, "sum over the atoms from the gas": -0.09}, "gap_eV": {"r²SCAN+rVV10": 6.05, "HSE06-D3(BJ)": 7.21}, "dipole_e_Å": -0.73}, {"state": "the path's end", "is": "a minimum", "energy_eV": 0.02, "lengths_Å": {"Si74–F102": 1.56, "O77–P101": 1.56, "F102–P101": 3.13, "Si74–O77": 3.02}, "bonded_neighbours_Å": {"Si74": "F102 1.56, F100 1.58, O63 1.62, O78 1.65", "O77": "P101 1.56, Si69 1.64", "P101": "F104 1.55, F105 1.55, F106 1.59, F103 1.61, O77 1.56", "F102": "Si74 1.56"}, "bader_charges_e": {"Si74": 3.26, "O77": -1.57, "P101": 3.87, "F102": -0.83, "sum over the atoms from the gas": -0.13}, "gap_eV": {"r²SCAN+rVV10": 6.31, "HSE06-D3(BJ)": 7.45}, "dipole_e_Å": -0.41}]}, "structures": {"about": "Positions in Å of the reacting groups and the atoms that hold them, with the vacuum along +z. The minima and saddles are r²SCAN+rVV10's. The slab is periodic in its plane, so two bonded atoms may be printed a cell apart.", "the path's start": "O63 7.20 2.78 13.55; Si69 6.13 -0.79 14.36; Si74 7.45 1.80 14.83; O77 6.27 0.72 14.91; O78 8.84 0.98 14.91; F100 7.32 2.71 16.12; P101 3.83 3.57 15.12; F102 5.13 4.47 15.11; F103 4.18 3.07 13.70; F104 2.96 4.82 15.34; F105 2.52 2.67 15.10; F106 4.35 2.81 16.35", "the saddle": "O63 7.13 2.69 13.48; Si69 6.18 -0.74 14.42; Si74 7.63 1.92 14.82; O77 6.26 0.80 15.11; O78 8.61 0.61 14.61; F100 8.85 2.84 15.41; P101 5.15 1.74 16.28; F102 6.65 2.77 16.03; F103 4.59 2.45 15.00; F104 4.60 2.82 17.23; F105 4.01 0.71 16.34; F106 5.99 1.04 17.42", "the path's end": "O63 7.33 2.88 13.56; Si69 5.93 -0.52 14.33; Si74 8.23 2.58 14.88; O77 5.64 1.03 14.80; O78 8.93 1.09 14.89; F100 9.43 3.59 14.98; P101 4.55 2.15 14.87; F102 7.36 2.63 16.18; F103 4.48 2.25 13.26; F104 4.96 3.64 14.91; F105 3.03 1.85 14.89; F106 4.56 2.12 16.45"}, "run_times": ["search for the lowest product with the learned potential PET-MAD and D3(BJ) (106 atoms): 549 s on 16 vCPUs (Intel Xeon).", "search for the step's paths with the learned potential PET-MAD and D3(BJ) (106 atoms): 3,702 s on 16 vCPUs (AMD EPYC).", "starts for a second search with the learned potential PET-MAD and D3(BJ) (106 atoms): 514 s on 8 vCPUs (AMD EPYC).", "searches for saddles and their ends with a learned potential, and not DFT (106 atoms): 88 s on one shared H100.", "single points on a second search's paths with the learned potential PET-MAD and D3(BJ) (106 atoms): 46 s on 4 vCPUs (Intel Xeon).", "first guesses at the step's saddles with the learned potential PET-MAD and D3(BJ) (106 atoms): 456 s on 16 vCPUs (AMD EPYC).", "relaxations with a learned potential, and not DFT (106 atoms): 50 s on one shared H100.", "checks of the proposed structures with the learned potential PET-MAD and D3(BJ) (106 atoms): 45 s on 8 vCPUs (AMD EPYC).", "single points of a molecule or a capped cluster in HSE06-D3(BJ), ωB97M-V, r²SCAN+rVV10, in a triple-zeta basis, in PySCF, 2 runs (6 to 11 atoms): 47 to 49 s each on 8 vCPUs (AMD EPYC).", "single points of a molecule or a capped cluster in HSE06-D3(BJ), ωB97M-V, r²SCAN+rVV10, in a triple-zeta basis, in PySCF, 3 runs (17 atoms): 130 to 469 s each on 16 vCPUs (AMD EPYC)."]}